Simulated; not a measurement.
{"formula": "C12H13FO4", "space_group": "P2_1", "property": "electric field gradients and quadrupole couplings", "method": {"name": "r²SCAN+rVV10", "program": "dft", "known_error": "In our tests on 74 crystals, 83 quadrupole couplings of various elements lay typically 10% from the measured ones, and within 25% four times in five, though small ones can be far off."}, "notes": ["The gradients are for atoms at rest. Vzz is the tensor's principal value of largest size. A coupling is the size of eQVzz/h, for the isotope's tabulated quadrupole moment Q (Stone, IAEA, INDC(NDS)-0833, 2021). A site's number counts its element's sites in the structure's order.", "Our tests had no ²H. Where water or a CH₃, NH₃ or NH₄ group turns, a measured coupling is an average, and can be far smaller.", "The remaining notes are on the crystal's structure and ground state.", "In a crystal of molecules, the gap in r²SCAN+rVV10 was typically 35 to 45% narrower than by G₀W₀ in our tests."], "caution": "Some of these results are doubtful; see the notes after them.", "structure": {"cell": {"a": 4.92, "b": 10.315, "c": 10.845, "beta": 102.5}, "sites": [["C", "2a", 0.014, 0, 0.4333], ["C", "2a", 0.0368, 0.3051, 0.9617], ["C", "2a", 0.0542, 0.5895, 0.7873], ["C", "2a", 0.1126, 0.7023, 0.9808], ["C", "2a", 0.1566, 0.6022, 0.5198], ["C", "2a", 0.155, 0.0539, 0.3336], ["C", "2a", 0.2846, 0.4482, 0.3602], ["C", "2a", 0.2974, 0.5711, 0.4158], ["C", "2a", 0.4293, 0.4228, 0.2662], ["C", "2a", 0.4538, 0.669, 0.3748], ["C", "2a", 0.4035, 0.1457, 0.7198], ["C", "2a", 0.4186, 0.0224, 0.7718], ["H", "2a", -0.0577, 0.8938, -0.0175], ["H", "2a", -0.0813, 0.3275, 0.8668], ["H", "2a", 0.12, 0.4181, 0.6045], ["H", "2a", 0.1416, 0.6133, 0.0366], ["H", "2a", 0.1713, 0.9602, 0.5109], ["H", "2a", 0.1616, 0.3714, 0.3895], ["H", "2a", 0.2442, 0.2724, -0.0447], ["H", "2a", 0.2727, 0.1416, 0.3685], ["H", "2a", 0.3154, 0.7347, 0.9677], ["H", "2a", 0.2819, 0.2205, 0.7529], ["H", "2a", 0.4254, 0.328, 0.2232], ["H", "2a", 0.4587, 0.7643, 0.417], ["H", "2a", 0.461, 0.9946, 0.2556], ["O", "2a", 0.0575, 0.1708, 0.1429], ["O", "2a", 0.1802, 0.7101, 0.5687], ["O", "2a", 0.2868, 0.5443, 0.8219], ["O", "2a", 0.3332, 0.9567, 0.3036], ["F", "2a", 0.2806, 0.9986, 0.8639]], "relaxed_in": "r²SCAN+rVV10", "starting_structure": "a measured one from the Crystallography Open Database"}, "values": {"sites": {"C1": {"Vzz_1e21_V_per_m2": 0.59, "asymmetry": 0.77}, "C2": {"Vzz_1e21_V_per_m2": 0.79, "asymmetry": 0.41}, "C3": {"Vzz_1e21_V_per_m2": 3.85, "asymmetry": 0.97}, "C4": {"Vzz_1e21_V_per_m2": 5.09, "asymmetry": 0.04}, "C5": {"Vzz_1e21_V_per_m2": 5.06, "asymmetry": 0.16}, "C6": {"Vzz_1e21_V_per_m2": 3.08, "asymmetry": 0.54}, "C7": {"Vzz_1e21_V_per_m2": 3.43, "asymmetry": 0.05}, "C8": {"Vzz_1e21_V_per_m2": 2.04, "asymmetry": 0.41}, "C9": {"Vzz_1e21_V_per_m2": 2.43, "asymmetry": 0.23}, "C10": {"Vzz_1e21_V_per_m2": 3.72, "asymmetry": 0.18}, "C11": {"Vzz_1e21_V_per_m2": 2.27, "asymmetry": 0.31}, "C12": {"Vzz_1e21_V_per_m2": -4.67, "asymmetry": 0.63}, "H1": {"Vzz_1e21_V_per_m2": 2.84, "asymmetry": 0.03, "isotope": "2H", "quadrupole_coupling_size_MHz": 0.196, "highest_NQR_line_MHz": 0.148}, "H2": {"Vzz_1e21_V_per_m2": 2.7, "asymmetry": 0.03, "isotope": "2H", "quadrupole_coupling_size_MHz": 0.187, "highest_NQR_line_MHz": 0.141}, "H3": {"Vzz_1e21_V_per_m2": 2.74, "asymmetry": 0.05, "isotope": "2H", "quadrupole_coupling_size_MHz": 0.189, "highest_NQR_line_MHz": 0.144}, "H4": {"Vzz_1e21_V_per_m2": 2.71, "asymmetry": 0.09, "isotope": "2H", "quadrupole_coupling_size_MHz": 0.187, "highest_NQR_line_MHz": 0.144}, "H5": {"Vzz_1e21_V_per_m2": 2.7, "asymmetry": 0.05, "isotope": "2H", "quadrupole_coupling_size_MHz": 0.187, "highest_NQR_line_MHz": 0.142}, "H6": {"Vzz_1e21_V_per_m2": 2.75, "asymmetry": 0.06, "isotope": "2H", "quadrupole_coupling_size_MHz": 0.19, "highest_NQR_line_MHz": 0.146}, "H7": {"Vzz_1e21_V_per_m2": 2.85, "asymmetry": 0.01, "isotope": "2H", "quadrupole_coupling_size_MHz": 0.197, "highest_NQR_line_MHz": 0.148}, "H8": {"Vzz_1e21_V_per_m2": 2.59, "asymmetry": 0.03, "isotope": "2H", "quadrupole_coupling_size_MHz": 0.179, "highest_NQR_line_MHz": 0.135}, "H9": {"Vzz_1e21_V_per_m2": 2.73, "asymmetry": 0.09, "isotope": "2H", "quadrupole_coupling_size_MHz": 0.188, "highest_NQR_line_MHz": 0.146}, "H10": {"Vzz_1e21_V_per_m2": 2.88, "asymmetry": 0.07, "isotope": "2H", "quadrupole_coupling_size_MHz": 0.199, "highest_NQR_line_MHz": 0.152}, "H11": {"Vzz_1e21_V_per_m2": 2.86, "asymmetry": 0.07, "isotope": "2H", "quadrupole_coupling_size_MHz": 0.198, "highest_NQR_line_MHz": 0.152}, "H12": {"Vzz_1e21_V_per_m2": 2.81, "asymmetry": 0.04, "isotope": "2H", "quadrupole_coupling_size_MHz": 0.194, "highest_NQR_line_MHz": 0.148}, "H13": {"Vzz_1e21_V_per_m2": 3.37, "asymmetry": 0.15, "isotope": "2H", "quadrupole_coupling_size_MHz": 0.233, "highest_NQR_line_MHz": 0.183}, "O1": {"Vzz_1e21_V_per_m2": 14.7, "asymmetry": 0.31, "Vzz_axis": "at 33° to its shortest bond (to C)", "isotope": "17O", "quadrupole_coupling_size_MHz": 9.08, "highest_NQR_line_MHz": 2.67}, "O2": {"Vzz_1e21_V_per_m2": -17.7, "asymmetry": 0.24, "Vzz_axis": "at 89° to its shortest bond (to C)", "isotope": "17O", "quadrupole_coupling_size_MHz": 10.9, "highest_NQR_line_MHz": 3.25}, "O3": {"Vzz_1e21_V_per_m2": -14.4, "asymmetry": 0.11, "Vzz_axis": "at 88° to its shortest bond (to C)", "isotope": "17O", "quadrupole_coupling_size_MHz": 8.94, "highest_NQR_line_MHz": 2.67}, "O4": {"Vzz_1e21_V_per_m2": 16.5, "asymmetry": 0.95, "Vzz_axis": "at 50° to the line to its nearest atom, an H", "isotope": "17O", "quadrupole_coupling_size_MHz": 10.2, "highest_NQR_line_MHz": 2.73}, "F": {"Vzz_1e21_V_per_m2": 27.1, "asymmetry": 0.2}}}, "ground_state": {"method": "r²SCAN+rVV10", "program": "dft", "energy_above_hull_meV_per_atom": 211, "magnetic_order": "none"}, "notes_on_the_results": {"notes": ["By Löwdin's projections, O1's p orbital along the axis of Vzz holds 1.28 electrons, and the two across it 1.70 each on average; O2's p orbital along the axis of Vzz holds 1.85 electrons, and the two across it 1.44 each on average; O4's p orbital along the axis of Vzz holds 1.31 electrons, and the two across it 1.79 each on average. These counts move charge from anions to cations, so they compare only between sites with like neighbours, and to about 0.03 electron. In our tests such counts followed large changes of a gradient, but not always those of about 10%.", "Where the asymmetry is near 1, Vzz's sign and axis say little.", "The remaining notes are on the crystal's structure and ground state.", "Its volume ends 11% smaller than in the measured structure from which it began. The calculation leaves out thermal and zero-point expansion."]}, "run_times": {"this_property": ["r²SCAN+rVV10 single point with electric field gradients (60 atoms, 72 k-points): 30 s on 16 vCPUs (Intel Xeon).", "r²SCAN+rVV10 single point (60 atoms, 72 k-points): 24 s on 16 vCPUs (AMD EPYC).", "Together these used 14 vCPU-minutes."]}}